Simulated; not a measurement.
{"formula": "Ba3Ag4Al4", "space_group": "Cmcm", "property": "relaxed structure and formation energy", "method": {"name": "r²SCAN", "program": "dft", "known_error": "On alloys and other crystals with few anions or none in our tests, it missed measured formation enthalpies by 0.05 eV per atom and volumes by 1.5% on average. Its competing phases and elements may have used any of our builds. Put on one zero, their energies agreed within 0.13 meV per atom in nine of ten, but about one magnetic run in fifty ended in another state."}, "notes": ["A learned potential took the relaxation's first steps, and DFT finished it. No distortion of lower symmetry was looked for, except any that an order of spins or orbitals brings, so the crystal may be unstable against one.", "The hull is built from a list of measured and predicted phases of these elements, in the same method. Most of those were relaxed by a learned potential and then loosely by DFT, which in a few left the potential's cell as it was.", "In our tests the cohesive energies of 22 transition metals missed by 0.4 eV per atom on average, and a compound carries its elements' errors in proportion.", "The states at the Fermi level are averaged over about 0.1 eV.", "A label such as Ba1 counts that element's sites, in the structure's order.", "The formation energy is relative to bcc Ba, fcc Ag and fcc Al.", "Our list of phases has no other structure of this formula, so none was compared."], "values": {"formation_energy_eV_per_atom": -0.286, "energy_above_hull_meV_per_atom": 15, "cohesive_energy_eV_per_atom": 3.19, "band_gap_eV": 0.0, "states_at_fermi_level_per_eV_per_atom": 0.37, "unenhanced_sommerfeld_coefficient_mJ_per_K2_per_mol_of_atoms": 0.87, "density_g_per_cm3": 5.43, "volume_Å3_per_atom": 26.45, "magnetic_order": "none", "dimensions_of_bonding": 3, "is_polar": false, "nearest_neighbours_Å": {"Ag–Al": 2.56, "Ba–Ag": 3.33}, "neighbours": {"Ba1": "6 Ag (2 at 3.33, 2 at 3.45 and 2 at 3.57 Å), 4 Al (2 at 3.55 and 2 at 3.68 Å) and 4 Ba at 4.00 Å", "Ba2": "8 Ag (2 at 3.38 and 6 at 3.82 to 4.00 Å), 6 Al (2 at 3.63, 2 at 3.80 and 2 at 3.86 Å) and 4 Ba (2 at 4.00 and 2 at 4.32 Å)", "Ag1": "4 Al (1 at 2.63, 2 at 2.74 and 1 at 2.80 Å), 1 Ag at 2.97 Å and 5 Ba (1 at 3.33, 2 at 3.38 and 2 at 4.00 Å)", "Ag2": "4 Al (1 at 2.56, 1 at 2.61 and 2 at 2.70 Å) and 6 Ba at 3.45 to 3.99 Å", "Al1": "4 Ag (1 at 2.63, 2 at 2.70 and 1 at 2.80 Å), 3 Al (2 at 2.84 and 1 at 3.18 Å) and 5 Ba (1 at 3.68, 2 at 3.80 and 2 at 3.86 Å) [distorted icosahedron]", "Al2": "4 Ag (1 at 2.56, 1 at 2.61 and 2 at 2.74 Å), 3 Al (1 at 2.74 and 2 at 2.84 Å) and 3 Ba (1 at 3.55 and 2 at 3.63 Å)"}, "lowest_mixture_of_other_formulas": [{"formula": "Ba2Ag5Al5", "space_group": "Amm2", "share_of_atoms": 0.491, "formation_energy_eV_per_atom": -0.306, "structure_is_from": "the Materials Project"}, {"formula": "Ba7Al10", "space_group": "R-3m", "share_of_atoms": 0.271, "formation_energy_eV_per_atom": -0.299, "structure_is_from": "the Materials Project"}, {"formula": "BaAg2", "space_group": "P6/mmm", "share_of_atoms": 0.239, "formation_energy_eV_per_atom": -0.291, "structure_is_from": "the Materials Project"}], "energy_above_that_mixture_meV_per_atom": 15}, "structure": {"cell": {"a": 10.662, "b": 8.505, "c": 12.833}, "sites": [["Ba", "4c", 0, 0.0775, 0.25], ["Ba", "8e", 0.2147, 0, 0], ["Ag", "8f", 0, 0.3679, 0.0755], ["Ag", "8g", 0.1969, 0.7562, 0.25], ["Al", "8f", 0, 0.3122, 0.6262], ["Al", "8g", 0.1284, 0.462, 0.25]], "relaxed_in": "r²SCAN", "before_relaxation": {"source": "a guess, made by putting other elements into another crystal's structure, and relaxing or resizing it with learned potentials", "space_group": "Cmcm", "cell": {"a": 10.972, "b": 8.418, "c": 12.6}, "sites": [["Ba", "4c", 0, 0.0539, 0.25], ["Ba", "8e", 0.2201, 0, 0], ["Ag", "8f", 0, 0.3529, 0.0722], ["Ag", "8g", 0.1999, 0.7341, 0.25], ["Al", "8f", 0, 0.3315, 0.6337], ["Al", "8g", 0.1269, 0.4359, 0.25]]}}, "notes_on_the_results": {"notes": ["The BaAg₂ in the mixture lies 7 meV per atom below a measured form, which is in space group Imma (COD 2009180).", "No lower state came from starting with parallel or opposed spins."]}, "run_times": {"relaxation_and_ground_state": ["The learned potential PET-MAD, first guess at the structure, which DFT may not use (22 atoms): 11 s on 4 vCPUs (Intel Xeon).", "r²SCAN single point (22 atoms, 18 k-points, spin-polarised): 28 s on 4 vCPUs (AMD EPYC).", "r²SCAN single point, 11 runs: from 7 s (22 atoms, 75 k-points, light settings) to 34 s (22 atoms, 75 k-points, spin-polarised, light settings) on 16 vCPUs, summing to 3.6 min.", "r²SCAN relaxation (22 atoms, 96 k-points, 7 steps): 28 s on 16 vCPUs (AMD EPYC).", "r²SCAN single point with band energies (22 atoms, 96 k-points, bands at 91 k-points): 23 s on 16 vCPUs (AMD EPYC).", "Together these used 74 vCPU-minutes."]}}